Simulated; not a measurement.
{"material": "amorphous Hf₃₈Al₃₄Si₂₈ oxynitride with 12% N", "family": "amorphous high-κ oxides", "design": {"base": "Hf", "second": "Si", "second_percent": 28, "third": "Al", "third_percent": 34, "fourth": null, "fourth_percent": 0, "nitrogen": 12}, "nominal_atomic_percent": {"Al": 12.47, "Hf": 13.94, "N": 7.6, "O": 55.72, "Si": 10.27}, "method": "One cell of this glass, which learned potentials quenched from the melt and DFT then relaxed. One cell's values scatter about the glass's. Springs kept the hot anions from pairing. So fast a quench leaves more disorder than a real glass has, and the composition may really crystallise or unmix. VASP then calculated the cells in r²SCAN+rVV10 at one k-point, without spin. A cell counts as relaxed if no force is over 0.15 eV/Å. A learned potential proposes how the ions follow a strain or a field, and directions in which it slides are pinned. That can leave one cell's modulus a fifth too high. The moduli are Voigt's averages, an upper bound. Neighbours are counted within 1.32 times the cation's usual distance to its three nearest anions, and their means are over the cations. The mean bond length averages each kind of bond's median. The formation energy is from the elements' crystals and molecules, whose runs had their own cutoff and k-meshes, with no correction. The electrons' responses are plain r²SCAN's. The spectrum is of independent electrons on a finer mesh, with the empty bands raised by HSE06's shift. Tauc's line is fitted where α is 30,000 to 200,000 per cm, and no gap is given where it ends well below the cells' lowest transitions. The index is at 633 nm, from ε∞ in a finite field, with that spectrum's dispersion.", "check_against_measurements": {"summary": "Against measurements on dense films and bulk glasses of oxides and oxynitrides, this method's mean error, and its root-mean-square error in a change, were: density 1% low and 5% (45 cases); Young's modulus 18% low and 21% (29 cases); index 1% high and 3% (34 cases); dielectric constant κ 3% low and 37% (76 cases); Tauc gap 13% low and 23% (31 cases, and 1 with no value). Over amorphous materials of all sorts, they were 1% high and 2% for 50 bond lengths, and 1% high and 13% for 53 coordination numbers. No formation energy or thermal conductivity was compared.", "properties": {"density": {"bar": "met", "least_change_taken_as_resolved": "12%"}, "Young's modulus": {"bar": "missed, with an error in a change of 21% (23% among films), against a bar of 11% and 64% for predicting no change", "least_change_taken_as_resolved": "26%"}, "refractive index": {"bar": "missed, with an error in a change of 4.1% among films, against a bar of 3.5% and 19% for predicting no change", "least_change_taken_as_resolved": "7%"}, "dielectric constant κ": {"bar": "missed, with an error in a change of 37% (45% among films), against a bar of 15% and 90% for predicting no change", "least_change_taken_as_resolved": "57%"}, "Tauc gap": {"bar": "missed, with an error in a change of 23%, against a bar of 9% and 39% for predicting no change", "least_change_taken_as_resolved": "26%"}, "mean bond length": {"bar": "missed, with an error in a change of 2.7% among films, against a bar of 2% and 22% for predicting no change", "least_change_taken_as_resolved": "4%"}, "mean coordination number": {"bar": "missed, with an error in a change of 13% (15% among films), against a bar of 10% and 69% for predicting no change", "least_change_taken_as_resolved": "17%"}}}, "atoms_in_the_cell": {"Al": 12, "Hf": 14, "N": 8, "O": 56, "Si": 11}, "density_g_per_cm3": 5.76, "youngs_modulus_gpa": 142.965, "mean_coordination": 4.919, "mean_bond_length_angstrom": 1.921, "formation_energy_ev_per_atom": -3.063, "static_dielectric_constant": 11.671, "refractive_index": 1.881, "tauc_gap_ev": 5.266, "bulk_modulus_gpa": 116.856, "shear_modulus_gpa": 55.152, "electronic_dielectric_constant": 3.453, "hse06_gap_between_levels_at_gamma_ev": 4.813, "failures": [], "structure_from_the_learned_potential": {"cubic_cell_side_angstrom": 10.622, "positions_angstrom": {"Al": [[6.729, 9.015, 6.953], [2.129, 6.362, 2.846], [3.05, 1.022, 4.063], [8.36, 4.87, 9.252], [6.038, 4.927, 5.002], [8.87, 4.514, 3.457], [4.131, 2.896, 6.861], [9.241, 4.073, 6.039], [5.023, 6.717, 1.647], [10.502, 0.525, 3.773], [6.724, 10.441, 9.945], [9.728, 10.089, 0.691]], "Hf": [[4.188, 8.161, 4.858], [3.689, 8.463, 9.642], [2.435, 0.151, 7.305], [8.214, 2.466, 0.355], [8.246, 0.986, 7.538], [1.401, 3.498, 4.669], [0.728, 2.53, 9.602], [7.332, 7.572, 10.413], [5.437, 6.05, 7.629], [3.761, 1.644, 10.27], [1.261, 7.803, 6.028], [4.944, 2.772, 2.742], [2.263, 5.243, 10.402], [4.717, 9.838, 2.03]], "N": [[0.65, 10.389, 2.159], [5.878, 1.376, 4.146], [3.421, 1.001, 2.027], [6.785, 9.989, 2.577], [9.802, 7.387, 6.059], [3.797, 1.183, 5.979], [1.274, 4.386, 8.813], [10.546, 9.341, 4.475]], "O": [[7.018, 2.022, 1.994], [2.372, 3.162, 0.088], [8.925, 3.956, 1.696], [3.719, 9.956, 3.851], [2.785, 9.134, 6.091], [3.477, 10.324, 8.861], [9.312, 8.898, 2.124], [8.946, 2.603, 6.881], [9.585, 10.507, 8.475], [8.787, 0.893, 3.689], [9.93, 3.456, 4.362], [8.022, 9.509, 0.118], [5.554, 9.548, 5.732], [5.998, 5.543, 0.818], [9.72, 1.227, 0.434], [3.366, 6.021, 1.595], [0.594, 5.309, 0.848], [7.85, 4.734, 4.942], [2.383, 7.101, 9.725], [0.095, 9.072, 10.302], [8.294, 9.743, 6.269], [4.128, 2.359, 8.519], [2.977, 9.326, 0.912], [2.017, 6.344, 7.053], [4.506, 5.035, 9.303], [8.818, 6.024, 0.013], [1.533, 4.853, 3.401], [5.239, 6.468, 5.514], [2.477, 7.162, 4.447], [6.597, 9.266, 8.669], [8.833, 5.29, 7.544], [9.418, 6.038, 2.759], [0.36, 4.538, 6.209], [4.523, 7.691, 7.948], [6.95, 6.171, 8.984], [7.453, 1.304, 9.411], [1.039, 7.614, 2.356], [6.392, 0.988, 6.831], [4.798, 7.884, 2.946], [9.184, 7.818, 8.6], [1.216, 1.574, 7.944], [5.275, 0.238, 0.204], [7.983, 8.207, 4.224], [5.424, 4.136, 6.528], [1.269, 1.371, 4.436], [3.333, 2.827, 3.923], [7.217, 7.304, 6.842], [1.797, 0.817, 10.513], [2.664, 3.852, 6.419], [6.984, 3.829, 9.821], [0.927, 9.069, 7.709], [5.576, 4.479, 3.403], [4.928, 3.155, 0.629], [7.18, 7.422, 1.806], [9.461, 3.49, 9.69], [5.258, 8.016, 0.281]], "Si": [[9.136, 8.715, 5.246], [9.69, 5.429, 1.288], [8.763, 6.916, 7.266], [0.222, 8.848, 2.828], [5.385, 0.627, 5.621], [7.745, 8.63, 2.69], [7.234, 0.878, 3.193], [10.296, 9.103, 8.768], [5.564, 4.416, 10.395], [2.11, 0.077, 1.308], [1.582, 4.807, 7.275]]}}, "structure_relaxed_by_dft": {"cubic_cell_side_angstrom": 10.607, "positions_angstrom": {"Al": [[6.713, 9.005, 6.953], [2.141, 6.356, 2.844], [3.059, 1.026, 4.051], [8.346, 4.858, 9.234], [6.03, 4.932, 4.973], [8.862, 4.507, 3.456], [4.127, 2.898, 6.84], [9.236, 4.064, 6.029], [5.057, 6.696, 1.672], [10.487, 0.53, 3.772], [6.719, 10.412, 9.942], [9.699, 10.054, 0.698]], "Hf": [[4.175, 8.165, 4.854], [3.686, 8.465, 9.634], [2.421, 0.152, 7.284], [8.199, 2.459, 0.358], [8.233, 0.984, 7.541], [1.409, 3.492, 4.655], [0.725, 2.531, 9.581], [7.302, 7.533, 10.401], [5.427, 6.057, 7.59], [3.757, 1.635, 10.243], [1.257, 7.787, 6.018], [4.946, 2.779, 2.727], [2.274, 5.235, 10.392], [4.713, 9.812, 2.02]], "N": [[0.646, 10.375, 2.163], [5.88, 1.393, 4.159], [3.413, 1.008, 2.02], [6.771, 9.972, 2.584], [9.787, 7.369, 6.059], [3.793, 1.185, 5.971], [1.271, 4.388, 8.804], [10.532, 9.329, 4.479]], "O": [[6.991, 2.018, 1.992], [2.376, 3.16, 0.083], [8.911, 3.949, 1.7], [3.726, 9.953, 3.845], [2.771, 9.128, 6.077], [3.462, 10.329, 8.848], [9.296, 8.875, 2.13], [8.945, 2.596, 6.879], [9.573, 10.489, 8.478], [8.774, 0.891, 3.687], [9.922, 3.44, 4.353], [8.003, 9.471, 0.132], [5.545, 9.538, 5.73], [6.009, 5.562, 0.758], [9.684, 1.206, 0.461], [3.387, 6.005, 1.6], [0.594, 5.3, 0.837], [7.836, 4.721, 4.936], [2.392, 7.089, 9.705], [0.098, 9.044, 10.303], [8.279, 9.735, 6.274], [4.127, 2.374, 8.502], [2.962, 9.323, 0.897], [2.035, 6.333, 7.041], [4.492, 5.035, 9.266], [8.797, 6.012, 0.016], [1.539, 4.846, 3.38], [5.23, 6.468, 5.484], [2.474, 7.149, 4.441], [6.58, 9.233, 8.674], [8.821, 5.267, 7.53], [9.414, 6.034, 2.765], [0.361, 4.54, 6.191], [4.518, 7.701, 7.924], [6.94, 6.154, 8.954], [7.444, 1.291, 9.413], [1.052, 7.608, 2.346], [6.376, 0.978, 6.846], [4.781, 7.879, 2.945], [9.163, 7.801, 8.598], [1.209, 1.581, 7.916], [5.271, 0.236, 0.208], [7.969, 8.19, 4.233], [5.41, 4.138, 6.493], [1.278, 1.363, 4.433], [3.345, 2.833, 3.923], [7.197, 7.295, 6.828], [1.78, 0.83, 10.495], [2.654, 3.838, 6.403], [6.974, 3.808, 9.782], [0.925, 9.048, 7.704], [5.569, 4.513, 3.358], [4.925, 3.164, 0.62], [7.145, 7.392, 1.824], [9.449, 3.484, 9.689], [5.239, 8.02, 0.306]], "Si": [[9.123, 8.702, 5.253], [9.679, 5.423, 1.289], [8.741, 6.896, 7.262], [0.225, 8.833, 2.832], [5.379, 0.628, 5.621], [7.727, 8.607, 2.696], [7.218, 0.877, 3.198], [10.281, 9.077, 8.768], [5.557, 4.41, 10.348], [2.096, 0.089, 1.307], [1.579, 4.799, 7.263]]}}, "run_times": ["melt and quench on the learned potential PET-MAD-S 1.6 (with VASP's single points, to correct its pressure), 6 runs (98 to 101 atoms): 2,721 to 6,570 s each on 4 vCPUs (AMD EPYC, Intel Xeon).", "r²SCAN+rVV10 relaxation in VASP, 6 runs (98 to 101 atoms): 198 to 379 s each on 16 vCPUs (AMD EPYC, Intel Xeon).", "r²SCAN response to a field in VASP, 4 runs (98 to 101 atoms): 605 to 1,036 s each on 16 vCPUs (AMD EPYC, Intel Xeon).", "r²SCAN+rVV10 force constants in VASP, 4 runs (98 to 101 atoms): 412 to 756 s each on 16 vCPUs (AMD EPYC, Intel Xeon).", "r²SCAN+rVV10 elastic constants in VASP, 6 runs (98 to 101 atoms): 625 to 1,147 s each on 16 vCPUs (AMD EPYC, Intel Xeon).", "HSE06 levels in VASP, 4 runs (98 to 101 atoms): 93 to 172 s each on 16 vCPUs (AMD EPYC, Intel Xeon).", "r²SCAN optical spectrum in VASP, 4 runs (98 to 101 atoms): 305 to 622 s each on 16 vCPUs (AMD EPYC, Intel Xeon)."]}